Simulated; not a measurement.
{"formula": "W3MoSe4S4", "space_group": "P-6m2", "property": "band gap under pressure", "method": {"name": "r²SCAN+rVV10, from cells of slightly less and more volume with the shape and atoms relaxed, at 0 K", "program": "dft", "known_error": "In our tests of r²SCAN on nine mostly stiff crystals without moments, the gap's dE/d ln V was on average 1.0 eV from the measured one and its dE/dP 7 meV per GPa, though a soft crystal's error per GPa can be many times that."}, "notes": ["Its molecules, chains or layers are only weakly bound to one another, so the modulus, and any slope per GPa, is rough.", "The slopes leave out spin–orbit coupling, which can change them.", "The remaining notes are on the crystal's structure and ground state.", "With spin–orbit coupling a gap in r²SCAN+rVV10 is usually too narrow, so it needn't be nearer the real one than the gap without."], "caution": "Some of these results are doubtful; see the notes after them.", "values": {"gap_slope_with_pressure_meV_per_GPa": -19.6, "gap_slope_with_log_volume_eV": 0.79, "least_direct_gap_slope_with_log_volume_eV": -1.81, "hydrostatic_bulk_modulus_GPa": 40.3}, "structure": {"cell": {"a": 3.232, "c": 25.639}, "sites": [["W", "1a", 0, 0, 0], ["W", "2h", "1/3", "2/3", 0.2501], ["Mo", "1b", 0, 0, 0.5], ["Se", "2h", "1/3", "2/3", 0.0659], ["Se", "2h", "1/3", "2/3", 0.4344], ["S", "2g", 0, 0, 0.19], ["S", "2g", 0, 0, 0.3103]], "relaxed_in": "r²SCAN+rVV10", "starting_structure": "a calculated one from the Alexandria database"}, "ground_state": {"method": "r²SCAN+rVV10", "program": "dft", "energy_above_hull_meV_per_atom": 14, "band_gap_eV": 0.87, "band_gap_with_spin_orbit_eV": 0.74, "magnetic_order": "none"}, "notes_on_the_results": {"notes": ["With 2% less and more volume (steps of 0.02 in ln V), and the shape and atoms relaxed, the pressure changes by +0.91 and −0.70 GPa, which is a bulk modulus of 40.3 GPa. Each 1% of volume changes a by 0.12% and c by 0.77%.", "The r²SCAN+rVV10 gap changes by −20 meV when squeezed and by +12 meV when stretched, so dE/d ln V is 0.79 eV and dE/dP is −19.6 meV per GPa. The two sides differ, so that slope is rough.", "The least direct gap changes by +36 meV when squeezed and by −36 meV when stretched, so its dE/d ln V is −1.81 eV and its dE/dP is 44.8 meV per GPa.", "A slope of under 1 eV in the volume is within the method's error, so even its sign is unsure.", "The remaining notes are on the crystal's structure and ground state.", "The crystal's relaxation began in space group P3m1 with 12 atoms in the primitive cell, and ended within 0.03 Å of the higher symmetry of space group P-6m2.", "At its size, the gap in r²SCAN+rVV10 is typically 20 to 40% too narrow, by our tests, and can be under half the real one."]}, "run_times": {"this_property": ["r²SCAN+rVV10 relaxation in a fixed cell, 7 runs (12 atoms, 288 k-points): from 12 s (1 step) to 61 s (4 steps) on 16 vCPUs (AMD EPYC), summing to 3.1 min.", "r²SCAN+rVV10 single point with band energies, 3 runs (12 atoms, 200 k-points, bands at 31 k-points): 27 to 34 s each on 4 vCPUs (AMD EPYC), summing to 93 s.", "Together these used 56 vCPU-minutes."]}}